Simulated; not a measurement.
{"property": "energy of a planar fault", "host": "AlAs", "host_structure": "zinc-blende", "fault": "intrinsic stacking fault on (1 1 1)", "condition": "−2% of biaxial strain", "series": ["The intrinsic stacking fault on (1 1 1) in zinc-blende AlAs, by biaxial strain"], "definition": "The energy is the excess over the perfect crystal, for each unit of the fault's area. The strain lies in the fault's plane, and the crystal is free along the normal.", "method": "r²SCAN, with plane waves and PAW, in a periodic cell of 28 atoms with no vacuum, and one fault in its 46 Å. The stacking defines the structure, so none was searched for. The atoms and the cell relaxed along the normal, keeping the threefold symmetry. The plane waves faded out smoothly about a cutoff of 390 eV, with Gaussian smearing of 0.01 eV, and energies are taken to zero width. It was relaxed on 7×7×1 k-points, and its energy is on 12×12×1. The DFT code's search for lower electronic states ran on each final structure, and included magnetic ones. HSE06, PBEsol and LDA repeated it as single points on r²SCAN's structures, at 300, 300 and 300 eV. The structures were scaled by 0.999 for PBEsol and 0.991 for LDA, which brings the pure host to that functional's own volume. HSE06 took the coarser mesh, and its energies add r²SCAN's change from that to the finer one. TASK gave band edges alone. There is no spin–orbit coupling, and no vibration or temperature. Neighbours are listed out to 3.00 Å, or to 1.22 times the nearest one's distance if that is more.", "known_errors": "Against measured intrinsic, I2 and single Shockley faults in 20 semiconductors, the median error was 10% (6 mJ/m²) in r²SCAN, 11% in HSE06, 18% in PBEsol and 29% in LDA. r²SCAN missed by a factor of 1.7 to 4.6 in ZnO, where it was low, and in GaN, InN, BeO, ZnS and ZnSe, where it was high. Other stackings' energies weren't checked. Cells half as long again moved 14 faults' energies by 1.2 mJ/m² (0.5%) on average, and at most by 9 (2.5%). The effect of strain or of carriers hasn't been checked against measurements.", "fault_energy_mJ_per_m2": {"r2SCAN": 17.1, "HSE06": 14.8, "PBEsol": 9.1, "LDA": 9.6}, "agreement": "The methods agree on the sign. They span 8, or 63% of their mean size.", "band_edges": {"about": "These are one-electron levels of the repeated cell, with no exciton. Each shift is from the perfect crystal's edge, aligned by the atoms' potentials midway between faults, and a narrowing over the gap means that the bands overlap. r²SCAN looked for the edges at the crystal's valleys and along lines of the plane's zone, and the other functionals took its best k-points, which are in the cell's first two reciprocal vectors. A share is a level's within 4 Å of a fault's middle, where 21% of the atoms lie. A level that the fault binds weakly or repels depends on the faults' spacing, and on the field that their steps of potential leave between them. A shift away from the gap comes from the repetition, and a lone fault has none. Against 12 measured falls of an exciton's energy at stacking faults, HSE06's narrowing had a median error of 23% (0.03 eV). It was within 15% for six of seven faults in 4H-SiC and 78% too large for the (4,1) fault, and 31 to 52% too small in GaN, ZnO and GaAs. Other boundaries' levels weren't checked. Cells half as long again moved five narrowings by 0.02 eV (14%) on average, and more than doubled 3C-SiC's, which is polar.", "HSE06": {"perfect_gap_eV": 1.916, "narrowing_eV": -0.015, "last_filled_level": {"shift_eV": 0.026, "share_near_a_fault": 0.53, "k_in_the_plane": [0.0, 0.0]}, "first_empty_level": {"shift_eV": 0.04, "share_near_a_fault": 0.07, "k_in_the_plane": [0.5, 0.5]}}, "r2SCAN": {"perfect_gap_eV": 1.641, "narrowing_eV": -0.019, "last_filled_level": {"shift_eV": 0.021, "share_near_a_fault": 0.51, "k_in_the_plane": [0.0, 0.0]}, "first_empty_level": {"shift_eV": 0.04, "share_near_a_fault": 0.07, "k_in_the_plane": [0.5, 0.5]}}, "TASK": {"perfect_gap_eV": 2.271, "narrowing_eV": -0.025, "last_filled_level": {"shift_eV": 0.02, "share_near_a_fault": 0.47, "k_in_the_plane": [0.0, 0.0]}, "first_empty_level": {"shift_eV": 0.044, "share_near_a_fault": 0.06, "k_in_the_plane": [0.5, 0.5]}}, "agreement_on_the_narrowing": "The methods agree on the sign. They span 0.01, or 51% of their mean size."}, "rise_in_an_electron's_potential_energy_across_the_fault_towards_the_cation_face_eV": {"r2SCAN": 0.034, "HSE06": 0.036, "PBEsol": 0.033, "LDA": 0.031}, "at_the_fault_r2SCAN": {"energy_for_each_cell_of_the_plane_meV": 14.3, "area_of_that_cell_ang2": 13.41, "on_the_coarser_mesh_mJ_per_m2": 17.3, "expansion_along_the_normal_ang": 0.016, "layers_by_cubic_or_hexagonal_stacking": "cccccchhcccccc", "nearest_inequivalent_atoms": [{"element": "As", "height_ang": -3.75, "stacking": "cubic", "neighbours_ang": "3 Al at 2.430, 1 Al at 2.454", "bader_charge_e": -2.13}, {"element": "Al", "height_ang": -2.89, "stacking": "hexagonal", "neighbours_ang": "3 As at 2.430, 1 As at 2.460", "bader_charge_e": 2.13}, {"element": "As", "height_ang": -0.43, "stacking": "hexagonal", "neighbours_ang": "3 Al at 2.430, 1 Al at 2.460", "bader_charge_e": -2.13}, {"element": "Al", "height_ang": 0.43, "stacking": "hexagonal", "neighbours_ang": "3 As at 2.430, 1 As at 2.460", "bader_charge_e": 2.13}, {"element": "As", "height_ang": 2.89, "stacking": "hexagonal", "neighbours_ang": "3 Al at 2.428, 1 Al at 2.460", "bader_charge_e": -2.13}, {"element": "Al", "height_ang": 3.75, "stacking": "cubic", "neighbours_ang": "3 As at 2.428, 1 As at 2.454", "bader_charge_e": 2.13}]}, "perfect_crystal_r2SCAN": {"space_group": "F-43m (216)", "unstrained_cell_to_which_the_indices_refer": {"a_ang": 5.679, "b_ang": 5.679, "c_ang": 5.679, "alpha": 90.0, "beta": 90.0, "gamma": 90.0}, "bulk_modulus_at_fixed_shape_and_sites_GPa": 76, "unstrained_gap_eV": 1.81, "stress_xx_yy_zz_GPa_tension_positive": [-3.7, -3.7, 0.0], "atoms": [{"element": "As", "neighbours_ang": "3 Al at 2.428, 1 Al at 2.454", "bader_charge_e": -2.13}, {"element": "Al", "neighbours_ang": "3 As at 2.428, 1 As at 2.454", "bader_charge_e": 2.13}]}, "structure_r2SCAN": {"space_group": "P3m1 (156)", "cell_ang": [[3.935, 0.0, 0.0], [1.968, 3.408, 0.0], [0.0, 0.0, 46.378]], "atoms_ang": ["Al 0.000 0.000 -0.009", "As 0.000 0.000 2.446", "Al 3.935 2.272 3.303", "As 3.935 2.272 5.757", "Al 1.968 1.136 6.614", "As 1.968 1.136 9.069", "Al 0.000 0.000 9.926", "As 0.000 0.000 12.380", "Al 3.935 2.272 13.237", "As 3.935 2.272 15.692", "Al 1.968 1.136 16.549", "As 1.968 1.136 19.002", "Al 0.000 0.000 19.864", "As 0.000 0.000 22.324", "Al 1.968 1.136 23.185", "As 1.968 1.136 25.645", "Al 0.000 0.000 26.502", "As 0.000 0.000 28.955", "Al 3.935 2.272 29.812", "As 3.935 2.272 32.267", "Al 1.968 1.136 33.124", "As 1.968 1.136 35.578", "Al 0.000 0.000 36.435", "As 0.000 0.000 38.889", "Al 3.935 2.272 39.747", "As 3.935 2.272 42.201", "Al 1.968 1.136 43.058", "As 1.968 1.136 45.512"]}, "run_times": ["r²SCAN relaxation of the perfect crystal, in the DFT code (2 atoms): 7 s on 8 vCPUs (AMD EPYC).", "r²SCAN relaxation of a fault, with single points of it and of the perfect crystal, in the DFT code (28 atoms): 226 s on 16 vCPUs (Intel Xeon 6975P-C).", "HSE06 single points on r²SCAN's structures, in the DFT code (28 atoms): 360 s on 16 vCPUs (Intel Xeon).", "PBEsol search for the perfect crystal's volume, in the DFT code (2 atoms): 4 s on 8 vCPUs (AMD EPYC).", "PBEsol single points on r²SCAN's structures, in the DFT code (28 atoms): 67 s on 16 vCPUs (Intel Xeon 6975P-C).", "LDA search for the perfect crystal's volume, in the DFT code (2 atoms): 10 s on 8 vCPUs (Intel Xeon).", "LDA single points on r²SCAN's structures, in the DFT code (28 atoms): 47 s on 16 vCPUs (AMD EPYC).", "TASK single points on r²SCAN's structures, in the DFT code (28 atoms): 308 s on 16 vCPUs (Intel Xeon)."]}